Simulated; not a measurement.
{"formula": "Ba2CaAl2P4", "space_group": "C2/m", "property": "point defect", "of": {"defect": "K on Ba's site"}, "method": {"name": "HSE06 supercell at one k-point, with the atoms held where r²SCAN+rVV10 left them after a search in PBEsol, and corrected for its size", "program": "VASP 6.6.1, with our DFT code for the band gap and the permittivities, and pydefect 0.10.1 for the correction"}, "notes": ["Charges from +1 to −1 were calculated, in a supercell of 54 atoms whose images lie 10.7 Å apart. There, at one mean-value k-point, away from Γ, VASP relaxed nine defect structures with PBEsol, and then, with r²SCAN+rVV10, the best at each charge that the defect held. A relaxation stops, often at its first step in the second functional, once it is predicted to gain under 4 meV more in the first or 8 meV in the second, and that gain is counted. One that runs out of steps may have up to 50 meV left. The size correction (after Kumagai and Oba) uses a static permittivity of 14.5 to 17.1 by axis.", "Only the nearest neighbours are listed, so longer bonds may be left out.", "A shallow level's depth isn't the hybrid's own, since the model takes its mass and permittivity from the study in r²SCAN."], "caution": "Some of these results are doubtful; see the notes after them.", "structure": {"cell": {"a": 15.568, "b": 4.015, "c": 7.581, "beta": 109.69}, "sites": [["Ba", "4i", 0.1233, 0, 0.5421], ["Ca", "2a", 0, 0, 0], ["Al", "4i", 0.329, 0, 0.0229], ["P", "4i", 0.2109, 0, 0.1747], ["P", "4i", 0.4723, 0, 0.2469]], "relaxed_in": "r²SCAN+rVV10", "starting_structure": "a calculated one from the Alexandria database"}, "values": {"host_band_gap_eV": 1.01, "stable_charges": [0, -1], "transition_levels": [{"charges": "0/-1", "above_valence_band_eV": 0.04, "below_conduction_band_eV": 0.97, "kind": "shallow acceptor"}]}, "ground_state": {"method": "r²SCAN+rVV10", "program": "our DFT code", "energy_above_hull_meV_per_atom": 6, "magnetic_order": "none"}, "notes_on_the_results": {"notes": ["VASP then ran HSE06 on three of the defect's structures and on the perfect cell, with the atoms held. Those are the states that were stable in r²SCAN or might become so, and the hybrid hasn't tested any other charge. The valence-band top is the perfect cell's highest level, moved by r²SCAN's step from its k-point to the true top, and the gap of 1.0 eV is HSE06's by our DFT code.", "As the Fermi level rises through the gap, the defect's charge goes from 0 to −1. (0/−1) is shallow: no deeper state of its hole was found, and a hydrogen-like model with a calculated band mass of 0.77 free-electron masses binds it by roughly 0.04 eV. No positive state was found to be stable in the gap (though the crossing (+1/−1) lies only 0.08 eV inside the valence band).", "Counting from the valence-band top, the study from r²SCAN+rVV10's energies, in the same gap, has (0/−1) shallow, about 0.04 eV from the valence-band top by a hydrogen-like model.", "At a charge of −1, it has 7 P at 3.36 to 3.41 Å, 3 Ba at 3.63 to 3.95 Å, 3 Al at 3.74 to 3.91 Å and 1 Ca at 3.85 Å, where Ba had 7 P at 3.23 to 3.49 Å, 3 Ba at 3.67 to 4.02 Å, 3 Al at 3.72 to 3.96 Å and 1 Ca at 3.91 Å.", "In HSE06 some of the charge is in a band at a charge of 0, so that state is left out.", "These further numbers aren't settled. A state at a charge of 0 isn't counted, since some of the charge is in a band. If it is counted, then by HSE06's own states, at +1, 0 and −1, (0/−1) lies 0.23 eV above the valence-band top. The energy of so spread a hole depends on the cell. At its one k-point, the perfect crystal's highest filled level lies 0.02 eV below the valence-band top, and the hole gains up to 0.10 eV by exchange with itself.", "The remaining notes are on the crystal's structure and ground state.", "At its size, the gap in r²SCAN+rVV10 is typically 20 to 40% too narrow, by our tests, and can be under half the real one."], "on_the_method": {"known_error": "Only two deep acceptors' levels were checked, which were 0.06 and 0.13 eV deeper than measured."}}, "run_times": {"this_property": ["Our DFT code, r²SCAN single point, 2 runs (9 atoms): 9 s (48 k-points) and 17 s (200 k-points) on 4 vCPUs (AMD EPYC).", "Our DFT code, r²SCAN single point with band energies (9 atoms, 108 k-points, bands at 179 k-points): 9 s on 16 vCPUs (AMD EPYC).", "Our DFT code, r²SCAN single point with band energies, 2 runs (9 atoms, 108 k-points): 12 s (bands at 37 k-points) and 20 s (bands at 32 k-points) on 4 vCPUs (AMD EPYC).", "Our DFT code, HSE06 single point with band energies (9 atoms, 80 k-points, bands at 3 k-points): 2.0 min on 16 vCPUs (AMD EPYC).", "Our DFT code, r²SCAN single point with band energies (9 atoms, 96 k-points, bands at 4 k-points): 12 s on 4 vCPUs (AMD EPYC).", "Our DFT code, r²SCAN DFPT Γ-point phonons, permittivity and Born charges with their ground state (9 atoms, 200 k-points, 945-point k-mesh for the density and further k-points of its own for the field's response): 1.7 min on 16 vCPUs (AMD EPYC).", "pydefect, finite-size charge corrections, 10 runs: 2 to 3 s each on 4 vCPUs (Intel Xeon), summing to 22 s.", "Its runs, timed or not, include those on the perfect crystal, and the semilocal search for the defect's structures."]}}